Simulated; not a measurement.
{"material": "amorphous Si₇₃Ti₁₇B₁₀ oxide", "family": "silicate glasses and oxynitrides", "design": {"base": "Si", "second": "Ti", "second_percent": 17, "third": "B", "third_percent": 10, "fourth": null, "fourth_percent": 0, "nitrogen": 0}, "nominal_atomic_percent": {"B": 3.39, "O": 66.1, "Si": 24.75, "Ti": 5.76}, "method": "One cell of this glass, which learned potentials quenched from the melt and DFT then relaxed. One cell's values scatter about the glass's. Springs kept the hot anions from pairing. So fast a quench leaves more disorder than a real glass has, and the composition may really crystallise or unmix. VASP then calculated the cells in r²SCAN+rVV10 at one k-point, without spin. A cell counts as relaxed if no force is over 0.15 eV/Å. A learned potential proposes how the ions follow a strain or a field, and directions in which it slides are pinned. That can leave one cell's modulus a fifth too high. The moduli are Voigt's averages, an upper bound. Neighbours are counted within 1.32 times the cation's usual distance to its three nearest anions, and their means are over the cations. The mean bond length averages each kind of bond's median. The formation energy is from the elements' crystals and molecules, whose runs had their own cutoff and k-meshes, with no correction. The electrons' responses are plain r²SCAN's. The spectrum is of independent electrons on a finer mesh, with the empty bands raised by HSE06's shift. Tauc's line is fitted where α is 30,000 to 200,000 per cm, and no gap is given where it ends well below the cells' lowest transitions. The index is at 633 nm, from ε∞ in a finite field, with that spectrum's dispersion.", "check_against_measurements": {"summary": "Against measurements on dense films and bulk glasses of oxides and oxynitrides, this method's mean error, and its root-mean-square error in a change, were: density 1% low and 5% (45 cases); Young's modulus 18% low and 21% (29 cases); index 1% high and 3% (34 cases); dielectric constant κ 3% low and 37% (76 cases); Tauc gap 13% low and 23% (31 cases, and 1 with no value). Over amorphous materials of all sorts, they were 1% high and 2% for 50 bond lengths, and 1% high and 13% for 53 coordination numbers. No formation energy or thermal conductivity was compared.", "properties": {"density": {"bar": "met", "least_change_taken_as_resolved": "12%"}, "Young's modulus": {"bar": "missed, with an error in a change of 21% (23% among films), against a bar of 11% and 64% for predicting no change", "least_change_taken_as_resolved": "26%"}, "refractive index": {"bar": "missed, with an error in a change of 4.1% among films, against a bar of 3.5% and 19% for predicting no change", "least_change_taken_as_resolved": "7%"}, "dielectric constant κ": {"bar": "missed, with an error in a change of 37% (45% among films), against a bar of 15% and 90% for predicting no change", "least_change_taken_as_resolved": "57%"}, "Tauc gap": {"bar": "missed, with an error in a change of 23%, against a bar of 9% and 39% for predicting no change", "least_change_taken_as_resolved": "26%"}, "mean bond length": {"bar": "missed, with an error in a change of 2.7% among films, against a bar of 2% and 22% for predicting no change", "least_change_taken_as_resolved": "4%"}, "mean coordination number": {"bar": "missed, with an error in a change of 13% (15% among films), against a bar of 10% and 69% for predicting no change", "least_change_taken_as_resolved": "17%"}}}, "atoms_in_the_cell": {"B": 4, "O": 68, "Si": 25, "Ti": 6}, "density_g_per_cm3": 2.502, "youngs_modulus_gpa": 64.15, "mean_coordination": 4.029, "mean_bond_length_angstrom": 1.643, "formation_energy_ev_per_atom": -2.962, "bulk_modulus_gpa": 45.567, "shear_modulus_gpa": 25.349, "failures": [], "structure_from_the_learned_potential": {"cubic_cell_side_angstrom": 11.215, "positions_angstrom": {"B": [[3.254, 9.214, 3.899], [1.213, 1.943, 9.632], [9.113, 4.034, 9.611], [9.105, 4.798, 7.173]], "O": [[6.689, 10.798, 8.327], [8.008, 4.161, 6.647], [7.843, 8.531, 5.461], [7.031, 5.169, 4.302], [1.957, 1.699, 2.157], [7.894, 2.83, 4.302], [0.955, 6.915, 6.051], [10.774, 7.432, 8.227], [9.033, 4.183, 2.196], [8.771, 1.625, 2.147], [0.97, 2.621, 6.542], [5.634, 3.495, 5.747], [6.893, 7.251, 2.852], [3.009, 8.733, 5.207], [7.039, 0.82, 0.481], [5.645, 7.137, 5.217], [0.952, 5.022, 7.784], [9.377, 10.259, 4.188], [5.534, 9.187, 6.649], [1.906, 2.944, 9.047], [9.634, 0.664, 10.988], [4.354, 8.63, 3.181], [4.597, 5.775, 3.323], [11.146, 10.705, 2.341], [2.786, 6.876, 1.597], [4.435, 4.815, 1.013], [8.989, 9.379, 7.701], [0.041, 1.526, 9.103], [0.229, 3.413, 1.371], [6.923, 5.6, 0.832], [0.419, 8.188, 0.641], [3.401, 10.733, 3.988], [8.706, 10.258, 1.603], [4.948, 7.467, 9.263], [8.838, 7.338, 0.719], [10.778, 10.06, 9.365], [4.237, 10.048, 8.751], [5.121, 10.618, 1.554], [5.569, 3.127, 8.277], [5.901, 3.366, 10.832], [3.239, 3.733, 7.003], [3.021, 2.089, 4.906], [6.756, 10.127, 3.742], [5.382, 1.376, 3.386], [6.954, 7.172, 7.539], [6.578, 3.264, 2.015], [7.846, 11.112, 6.054], [9.755, 4.263, 10.796], [4.776, 0.414, 6.544], [3.026, 8.64, 10.685], [0.743, 3.093, 3.992], [10.113, 8.262, 2.705], [6.358, 8.339, 0.767], [9.499, 4.708, 8.495], [0.966, 0.572, 4.626], [1.991, 9.1, 3.068], [6.62, 5.34, 9.335], [2.424, 4.409, 2.521], [10.826, 5.89, 1.465], [2.683, 8.074, 8.088], [9.049, 0.64, 8.388], [9.923, 5.585, 6.428], [2.393, 10.673, 1.217], [1.666, 1.32, 10.741], [4.061, 1.614, 0.623], [4.931, 5.54, 7.403], [0.434, 9.515, 6.938], [8.063, 3.163, 9.509]], "Si": [[1.35, 3.221, 2.51], [7.155, 3.895, 5.28], [8.54, 0.532, 0.948], [10.357, 7.424, 1.337], [0.023, 6.226, 7.179], [2.594, 0.996, 0.765], [5.996, 6.331, 3.896], [5.277, 10.484, 7.579], [9.837, 9.859, 2.711], [5.952, 4.318, 0.899], [10.556, 9.064, 8.059], [8.081, 2.977, 2.694], [1.733, 3.622, 7.581], [7.932, 10.034, 4.841], [4.814, 3.957, 7.094], [6.53, 8.011, 6.225], [7.299, 7.126, 1.209], [5.831, 6.414, 8.427], [6.545, 3.708, 9.413], [10.194, 0.372, 9.502], [8.145, 10.781, 7.619], [3.727, 8.561, 9.224], [10.22, 4.434, 1.118], [1.394, 2.063, 5.084], [3.515, 5.537, 2.13]], "Ti": [[5.553, 1.115, 1.544], [1.552, 10.954, 3.064], [4.35, 0.887, 4.784], [1.857, 8.412, 6.508], [5.837, 9.222, 2.388], [2.164, 8.534, 1.073]]}}, "structure_relaxed_by_dft": {"cubic_cell_side_angstrom": 11.206, "positions_angstrom": {"B": [[3.251, 9.203, 3.895], [1.211, 1.956, 9.638], [9.113, 4.036, 9.605], [9.099, 4.802, 7.166]], "O": [[6.679, 10.808, 8.327], [7.998, 4.168, 6.645], [7.842, 8.53, 5.449], [7.026, 5.168, 4.304], [1.953, 1.681, 2.169], [7.899, 2.825, 4.306], [0.958, 6.919, 6.016], [10.772, 7.442, 8.199], [9.033, 4.171, 2.196], [8.756, 1.606, 2.154], [0.971, 2.608, 6.554], [5.631, 3.481, 5.738], [6.891, 7.245, 2.844], [3.016, 8.752, 5.213], [7.029, 0.814, 0.472], [5.64, 7.142, 5.209], [0.958, 5.031, 7.763], [9.365, 10.263, 4.18], [5.546, 9.188, 6.652], [1.9, 2.97, 9.062], [9.627, 0.665, 10.978], [4.342, 8.613, 3.165], [4.597, 5.768, 3.314], [11.144, 10.698, 2.332], [2.772, 6.862, 1.607], [4.431, 4.813, 1.002], [8.976, 9.386, 7.684], [0.036, 1.547, 9.106], [0.237, 3.4, 1.371], [6.924, 5.589, 0.831], [0.419, 8.192, 0.637], [3.408, 10.736, 3.971], [8.699, 10.24, 1.6], [4.939, 7.46, 9.245], [8.838, 7.338, 0.725], [10.775, 10.065, 9.343], [4.224, 10.038, 8.746], [5.095, 10.608, 1.547], [5.567, 3.109, 8.272], [5.904, 3.343, 10.833], [3.237, 3.718, 7.001], [3.017, 2.084, 4.895], [6.737, 10.12, 3.729], [5.396, 1.372, 3.383], [6.956, 7.153, 7.527], [6.576, 3.261, 2.024], [7.823, 11.114, 6.043], [9.755, 4.262, 10.791], [4.761, 0.418, 6.539], [3.039, 8.631, 10.691], [0.733, 3.081, 3.997], [10.113, 8.254, 2.715], [6.349, 8.329, 0.756], [9.496, 4.718, 8.489], [0.966, 0.558, 4.638], [1.982, 9.089, 3.071], [6.607, 5.324, 9.336], [2.436, 4.381, 2.53], [10.819, 5.884, 1.476], [2.65, 8.066, 8.097], [9.042, 0.656, 8.375], [9.916, 5.589, 6.413], [2.393, 10.653, 1.221], [1.665, 1.313, 10.738], [4.052, 1.624, 0.641], [4.936, 5.524, 7.392], [0.427, 9.528, 6.905], [8.065, 3.159, 9.505]], "Si": [[1.349, 3.206, 2.517], [7.153, 3.89, 5.279], [8.531, 0.524, 0.943], [10.359, 7.419, 1.343], [0.031, 6.234, 7.155], [2.59, 0.986, 0.768], [5.991, 6.33, 3.892], [5.268, 10.483, 7.579], [9.835, 9.851, 2.709], [5.949, 4.309, 0.901], [10.546, 9.074, 8.035], [8.079, 2.969, 2.697], [1.733, 3.625, 7.584], [7.918, 10.035, 4.83], [4.813, 3.94, 7.087], [6.533, 8.006, 6.221], [7.298, 7.118, 1.203], [5.83, 6.402, 8.42], [6.543, 3.689, 9.411], [10.186, 0.384, 9.49], [8.131, 10.79, 7.61], [3.715, 8.55, 9.219], [10.221, 4.427, 1.119], [1.388, 2.055, 5.092], [3.509, 5.523, 2.127]], "Ti": [[5.549, 1.113, 1.543], [1.553, 10.947, 3.073], [4.351, 0.887, 4.776], [1.848, 8.413, 6.5], [5.822, 9.217, 2.37], [2.165, 8.522, 1.078]]}}, "run_times": ["melt and quench on the learned potential PET-MAD-S 1.6 (with VASP's single points, to correct its pressure), 6 runs (97 to 103 atoms): 7,394 to 7,955 s each on 4 vCPUs (AMD EPYC, Intel Xeon).", "r²SCAN+rVV10 relaxation in VASP, 6 runs (97 to 103 atoms): 425 to 1,317 s each on 16 vCPUs (AMD EPYC).", "r²SCAN response to a field in VASP, 4 runs (97 to 103 atoms): 1,004 to 1,647 s each on 16 vCPUs (AMD EPYC, Intel Xeon).", "r²SCAN+rVV10 force constants in VASP, 4 runs (97 to 103 atoms): 687 to 1,005 s each on 16 vCPUs (AMD EPYC).", "r²SCAN+rVV10 elastic constants in VASP, 6 runs (97 to 103 atoms): 813 to 1,716 s each on 16 vCPUs (AMD EPYC, Intel Xeon).", "HSE06 levels in VASP, 4 runs (97 to 103 atoms): 143 to 294 s each on 16 vCPUs (AMD EPYC, Intel Xeon).", "r²SCAN optical spectrum in VASP, 4 runs (97 to 103 atoms): 416 to 767 s each on 16 vCPUs (AMD EPYC, Intel Xeon).", "r²SCAN response to a field in VASP (again, by damped steps, as the Born charges had missed their sum rule), 3 runs (97 to 103 atoms): 2,456 to 3,019 s each on 16 vCPUs (AMD EPYC)."]}